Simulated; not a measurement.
{"formula": "Zn2Sn2As3N", "space_group": "C2", "property": "point defect", "of": {"defect": "O on As's site", "site": ["As", "2a", 0, 0.7284, 0]}, "method": {"name": "r²SCAN supercell at one k-point, searched from several starting structures in PBEsol, relaxed in VASP, given its energies by single points in our DFT code, corrected for its size, and set against HSE06's band edges", "program": "VASP 6.6.1 for the supercells' structures, with our DFT code for their energies, our DFT code for the band edges and the permittivity, and pydefect 0.10.1 for the correction", "known_error": "Twenty donors' levels were 0.15 eV from measured ones on average, but the seven deeper than 0.1 eV were 0.4 off and the worst 1.4; formation energies were 0.5 eV off for Schottky and Frenkel pairs, nearly all in halides, and a like calculation of neutral oxygen vacancies was 0.8 eV off; those tests had no host whose gap r²SCAN closes. All those tests but the oxygen vacancies' had VASP's energies for the supercells, and not our DFT code's. The cells weren't relaxed again in our DFT code, which would usually change the energies only slightly."}, "notes": ["The values leave out spin–orbit coupling."], "caution": "Some of these results are doubtful; see the notes after them.", "structure": {"cell": {"a": 12.356, "b": 5.621, "c": 5.576, "beta": 116.45}, "sites": [["Zn", "4c", 0.1066, 0, 0.8103], ["Sn", "4c", 0.1169, 0.4271, 0.3949], ["As", "2a", 0, 0.7284, 0], ["As", "4c", 0.2488, 0.7098, 0.7829], ["N", "2b", 0, 0.2142, 0.5]], "relaxed_in": "r²SCAN", "starting_structure": "a calculated one from the Open Quantum Materials Database"}, "values": {"host_band_gap_eV": 0.28, "stable_charges": [1, 0], "transition_levels": [{"charges": "+1/0", "above_valence_band_eV": 0.28, "below_conduction_band_eV": 0.0, "kind": "shallow donor"}], "formation_energy_with_fermi_level_at_valence_band_top_eV": {"+1": 0.9, "0": 1.18}, "formation_energy_with_fermi_level_in_mid_gap_eV": 1.04, "growth_for_these_energies": {"chemical_potentials_from_elements_at_0_K_eV": {"O": -3.24, "As": -0.51}, "in_equilibrium_with": ["the phases into which the crystal would decompose, in its place", "elemental Sn", "solid ZnSnAs₂ from the Materials Project", "solid ZnSnN₂ from the Materials Project", "solid Zn₃As₂ from the Materials Project", "solid ZnO from the Materials Project"]}}, "ground_state": {"method": "r²SCAN", "program": "our DFT code", "energy_above_hull_meV_per_atom": 92, "magnetic_order": "none"}, "notes_on_the_results": {"notes": ["Charges from +1 to −1 were calculated, in a supercell of 48 atoms whose images lie 10.5 Å apart. There, at one mean-value k-point, away from Γ, VASP relaxed twelve defect structures with PBEsol, and then, with r²SCAN, the best at each charge that the defect held. A relaxation stops, often at its first step in the second functional, once it is predicted to gain under 4 meV more in the first or 8 meV in the second, and that gain is counted. One that runs out of steps may have up to 50 meV left. The size correction (after Kumagai and Oba) uses a static permittivity of 16 to 21 by axis, from our DFT code's perturbation theory with r²SCAN. That functional gives this crystal next to no gap, so the permittivity is a rough one, from a coarse k-mesh that avoids the points of high symmetry. Of two sites it is on the one that is lowest at a charge of +1, by 0.09 eV in PBEsol. Its other charges were started only there, and on another site its levels may differ.", "Aligned by the mean electrostatic potential, HSE06's valence-band top lies 0.20 eV below r²SCAN's, and its conduction-band bottom 0.08 eV above r²SCAN's, whose gap is 0.00 eV with the supercell's settings. Since its bands meet or nearly do, r²SCAN's edges needn't be the same states as HSE06's, so whatever rests on them is rough. Unless it is said below, a deep level stays put while those edges move, so its depth changes by that edge's shift.", "The formation energies and levels are from single points in our DFT code with r²SCAN, at the same k-point, on the structures that VASP relaxed: the perfect cell's and the defect's at charges of +1, 0 and −1. The elements' energies are our DFT code's too, as the chemical potentials are. The structures, the spins, the orbitals that decide which states count and the band masses are VASP's. So are r²SCAN's own gap and band edges above.", "The level (+1/0) is shallow: no deeper state of its electron was found by a search that began in PBEsol, and a hydrogen-like model with a calculated band mass of 0.072 free-electron masses binds it by under 0.01 eV.", "At a charge of +1, it has 2 Sn at 2.02 Å, where As had 2 Zn at 2.53 Å and 2 Sn at 2.64 Å (of which 2 Zn are now 3.55 Å away), and lies 1.0 Å off the site.", "By these energies the crystal can't form from N₂ at 1000 K and 1 bar (−1.03 eV for N), so, of the growths that its competing phases allow, the one that needs the least of that gas is taken, whether or not it is the best. These energies put the crystal 92 meV per atom above its competing phases of other formulas, so it is taken as level with them, which narrows the chemical potentials' range or fixes them.", "With the Fermi level at the valence-band top, the formation energy is 2.49 eV at a charge of −1. By these runs that charge is never stable, and in a larger cell the defect may not keep it.", "No growth is in equilibrium with so unstable a crystal. Its own atoms' chemical potentials are on average 0.09 eV higher than those that are used, and one element's may be many times that, which would shift the formation energies, but not the levels.", "With so narrow a gap in r²SCAN the bands are far from parabolic, so the band mass is rough, and so is a shallow level's depth. Only the nearest neighbours are listed, so longer bonds may be left out.", "The remaining notes are on the crystal's structure and ground state.", "The ground state's bands, in r²SCAN, touch or overlap only slightly, and that functional can close a real gap."]}, "run_times": {"this_property": ["Our DFT code, r²SCAN single point (8 atoms, 48 k-points): 9 s on 4 vCPUs (Intel Xeon Platinum 8488C).", "Our DFT code, HSE06 single point with band energies, 3 runs (8 atoms, 5×5×5 k-mesh): from 2.7 min (bands at 2 k-points) to 3.3 min (bands at 5 k-points) on 16 vCPUs (AMD EPYC), summing to 9.0 min.", "Our DFT code, r²SCAN single point with band energies (8 atoms, 135 k-points, bands at 4 k-points): 19 s on 4 vCPUs (Intel Xeon Platinum 8488C).", "Our DFT code, r²SCAN DFPT permittivity and Born charges with their ground state (8 atoms, 48 k-points): 7.2 min on 4 vCPUs (AMD EPYC).", "Our DFT code, r²SCAN DFPT Γ-point phonons with their ground state (8 atoms, 48 k-points): 38 min on 4 vCPUs (Intel Xeon 6975P-C).", "pydefect, finite-size charge corrections, 11 runs: 1 to 3 s each on 4 vCPUs (AMD EPYC), summing to 23 s.", "Our DFT code, r²SCAN single point, 4 runs (48 atoms, 1 k-point): from 24 s (charged cell) to 89 s (spin-polarised) on 4 vCPUs (Intel Xeon), summing to 3.0 min.", "Its runs, timed or not, include those on the perfect crystal, and any on an element, but not those behind its hull of competing phases."]}}